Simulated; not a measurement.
{"material": "amorphous Si₇₈Ge₂₂ oxide", "family": "silicate glasses and oxynitrides", "design": {"base": "Si", "second": "Ge", "second_percent": 22, "third": null, "third_percent": 0, "fourth": null, "fourth_percent": 0, "nitrogen": 0}, "nominal_atomic_percent": {"Ge": 7.33, "O": 66.67, "Si": 26.0}, "method": "One cell of this glass, which learned potentials quenched from the melt and DFT then relaxed. One cell's values scatter about the glass's. Springs kept the hot anions from pairing. So fast a quench leaves more disorder than a real glass has, and the composition may really crystallise or unmix. VASP then calculated the cells in r²SCAN+rVV10 at one k-point, without spin. A cell counts as relaxed if no force is over 0.15 eV/Å. A learned potential proposes how the ions follow a strain or a field, and directions in which it slides are pinned. That can leave one cell's modulus a fifth too high. The moduli are Voigt's averages, an upper bound. Neighbours are counted within 1.32 times the cation's usual distance to its three nearest anions, and their means are over the cations. The mean bond length averages each kind of bond's median. The formation energy is from the elements' crystals and molecules, whose runs had their own cutoff and k-meshes, with no correction. The electrons' responses are plain r²SCAN's. The spectrum is of independent electrons on a finer mesh, with the empty bands raised by HSE06's shift. Tauc's line is fitted where α is 30,000 to 100,000 per cm, and no gap is given where it ends well below the cells' lowest transitions. The index is at 633 nm, from ε∞ in a finite field, with that spectrum's dispersion.", "check_against_measurements": {"summary": "Against measurements on dense films and bulk glasses of oxides and oxynitrides, this method's mean error, and its root-mean-square error in a change, were: density 1% low and 5% (45 cases); Young's modulus 18% low and 21% (29 cases); index 1% high and 3% (34 cases); dielectric constant κ 3% low and 37% (76 cases); Tauc gap 13% low and 23% (31 cases, and 1 with no value). Over amorphous materials of all sorts, they were 1% high and 2% for 50 bond lengths, and 1% high and 13% for 53 coordination numbers. No formation energy or thermal conductivity was compared.", "properties": {"density": {"bar": "met", "least_change_taken_as_resolved": "12%"}, "Young's modulus": {"bar": "missed, with an error in a change of 21% (23% among films), against a bar of 11% and 64% for predicting no change", "least_change_taken_as_resolved": "26%"}, "refractive index": {"bar": "missed, with an error in a change of 4.1% among films, against a bar of 3.5% and 19% for predicting no change", "least_change_taken_as_resolved": "7%"}, "dielectric constant κ": {"bar": "missed, with an error in a change of 37% (45% among films), against a bar of 15% and 90% for predicting no change", "least_change_taken_as_resolved": "57%"}, "Tauc gap": {"bar": "missed, with an error in a change of 23%, against a bar of 9% and 39% for predicting no change", "least_change_taken_as_resolved": "26%"}, "mean bond length": {"bar": "missed, with an error in a change of 2.7% among films, against a bar of 2% and 22% for predicting no change", "least_change_taken_as_resolved": "4%"}, "mean coordination number": {"bar": "missed, with an error in a change of 13% (15% among films), against a bar of 10% and 69% for predicting no change", "least_change_taken_as_resolved": "17%"}}}, "atoms_in_the_cell": {"Ge": 8, "O": 68, "Si": 26}, "density_g_per_cm3": 2.613, "youngs_modulus_gpa": 63.725, "mean_coordination": 4.0, "mean_bond_length_angstrom": 1.651, "formation_energy_ev_per_atom": -2.664, "static_dielectric_constant": 4.213, "refractive_index": 1.507, "tauc_gap_ev": 6.355, "bulk_modulus_gpa": 38.373, "shear_modulus_gpa": 26.048, "electronic_dielectric_constant": 2.243, "hse06_gap_between_levels_at_gamma_ev": 6.161, "failures": [], "structure_from_the_learned_potential": {"cubic_cell_side_angstrom": 11.565, "positions_angstrom": {"Ge": [[6.802, 7.586, 4.783], [6.214, 4.148, 2.346], [2.457, 8.498, 0.985], [8.212, 10.183, 8.444], [9.705, 8.316, 6.241], [10.641, 10.587, 3.934], [0.126, 0.754, 9.617], [1.973, 3.722, 2.484]], "O": [[2.76, 11.145, 9.664], [5.872, 10.642, 0.438], [0.783, 10.699, 4.055], [9.385, 9.062, 7.811], [7.324, 4.321, 8.801], [0.947, 1.449, 8.236], [1.715, 9.14, 11.12], [6.004, 4.361, 4.025], [7.954, 0.767, 2.79], [7.517, 1.789, 9.543], [10.223, 1.665, 9.828], [5.49, 5.432, 1.381], [3.133, 5.022, 2.405], [3.151, 9.819, 4.47], [0.202, 10.56, 9.427], [3.491, 4.588, 11.384], [7.938, 3.976, 2.23], [9.444, 2.033, 1.116], [7.667, 8.836, 0.972], [0.84, 2.089, 5.739], [5.811, 1.527, 6.9], [1.003, 3.898, 3.889], [11.13, 5.959, 2.609], [4.687, 0.223, 2.631], [9.935, 8.282, 2.117], [2.101, 8.84, 8.578], [9.914, 4.507, 0.567], [4.47, 1.988, 4.581], [3.627, 0.462, 0.363], [1.088, 8.276, 2.088], [8.149, 9.837, 3.409], [5.686, 8.92, 4.617], [9.031, 2.687, 7.624], [5.844, 6.358, 5.566], [8.467, 11.292, 0.403], [5.312, 3.375, 9.981], [3.647, 9.631, 1.547], [8.083, 7.776, 5.925], [3.078, 4.505, 8.811], [9.095, 0.096, 8.212], [6.754, 10.519, 7.551], [10.416, 9.039, 4.803], [5.344, 2.662, 2.057], [1.083, 0.995, 11.074], [9.455, 5.278, 7.822], [2.078, 4.307, 6.318], [7.621, 9.78, 10.043], [3.972, 8.574, 6.656], [11.065, 4.46, 5.926], [3.217, 1.903, 6.926], [4.956, 3.908, 6.351], [7.581, 3.569, 11.347], [0.534, 5.281, 8.189], [0.846, 4.012, 1.167], [1.425, 8.783, 6.055], [4.71, 10.951, 6.081], [6.963, 0.059, 5.124], [11.479, 6.611, 0.377], [2.563, 6.619, 7.323], [3.402, 7.055, 0.714], [7.557, 4.393, 6.169], [1.822, 11.299, 6.367], [9.505, 0.013, 4.828], [10.338, 11.235, 2.284], [2.8, 2.187, 2.53], [7.561, 7.343, 3.199], [10.854, 7.056, 6.582], [3.079, 2.25, 10.094]], "Si": [[2.671, 0.838, 10.71], [2.093, 5.145, 7.71], [8.341, 8.544, 2.41], [11.257, 5.153, 1.153], [1.722, 1.274, 6.833], [3.736, 3.706, 10.054], [8.078, 11.349, 4.06], [6.097, 4.756, 5.559], [4.574, 2.334, 6.171], [4.486, 10.976, 1.233], [0.845, 3.684, 5.461], [9.1, 0.55, 1.642], [8.335, 4.16, 7.558], [8.953, 1.577, 8.801], [2.482, 8.196, 7.16], [3.885, 5.55, 1.06], [1.69, 9.9, 9.695], [8.734, 3.479, 0.911], [1.752, 10.149, 5.223], [4.333, 1.778, 2.978], [4.423, 9.513, 5.425], [10.877, 5.538, 7.137], [6.126, 11.557, 6.492], [6.896, 3.255, 9.926], [7.375, 10.146, 0.045], [11.288, 7.411, 1.832]]}}, "structure_relaxed_by_dft": {"cubic_cell_side_angstrom": 11.509, "positions_angstrom": {"Ge": [[6.775, 7.57, 4.764], [6.193, 4.137, 2.334], [2.444, 8.462, 1.007], [8.24, 10.13, 8.374], [9.707, 8.275, 6.174], [10.603, 10.567, 3.899], [0.093, 0.749, 9.615], [1.955, 3.672, 2.467]], "O": [[2.705, 11.068, 9.626], [5.88, 10.614, 0.414], [0.793, 10.716, 4.058], [9.437, 9.028, 7.749], [7.259, 4.29, 8.765], [0.909, 1.444, 8.229], [1.669, 9.087, 11.099], [5.945, 4.373, 4.005], [7.922, 0.768, 2.725], [7.461, 1.75, 9.479], [10.152, 1.694, 9.824], [5.471, 5.412, 1.356], [3.129, 4.966, 2.422], [3.142, 9.792, 4.444], [0.142, 10.497, 9.42], [3.452, 4.541, 11.346], [7.92, 3.971, 2.232], [9.446, 2.054, 1.103], [7.644, 8.789, 0.94], [0.829, 2.023, 5.713], [5.801, 1.554, 6.884], [0.962, 3.836, 3.855], [11.09, 5.922, 2.607], [4.702, 0.207, 2.637], [9.891, 8.242, 2.105], [2.028, 8.758, 8.546], [9.86, 4.535, 0.535], [4.434, 1.988, 4.577], [3.631, 0.456, 0.362], [1.093, 8.261, 2.14], [8.091, 9.791, 3.377], [5.669, 8.911, 4.599], [8.992, 2.694, 7.588], [5.802, 6.362, 5.563], [8.475, 11.244, 0.347], [5.258, 3.308, 9.948], [3.676, 9.565, 1.531], [8.054, 7.796, 5.901], [3.067, 4.473, 8.762], [9.118, 0.107, 8.161], [6.797, 10.482, 7.46], [10.387, 8.997, 4.723], [5.33, 2.646, 2.05], [1.054, 0.958, 11.081], [9.387, 5.291, 7.791], [2.042, 4.257, 6.273], [7.606, 9.722, 9.955], [3.946, 8.555, 6.644], [10.968, 4.374, 5.911], [3.197, 1.889, 6.938], [4.9, 3.919, 6.337], [7.534, 3.529, 11.299], [0.523, 5.245, 8.147], [0.846, 3.986, 1.136], [1.405, 8.72, 6.002], [4.687, 10.924, 6.085], [6.894, 0.108, 5.049], [11.474, 6.611, 0.386], [2.561, 6.568, 7.259], [3.357, 7.003, 0.729], [7.507, 4.389, 6.132], [1.825, 11.207, 6.402], [9.446, 0.024, 4.797], [10.318, 11.198, 2.247], [2.785, 2.138, 2.512], [7.516, 7.293, 3.175], [10.831, 6.985, 6.472], [3.004, 2.227, 10.049]], "Si": [[2.636, 0.812, 10.683], [2.08, 5.103, 7.659], [8.296, 8.497, 2.386], [11.217, 5.144, 1.132], [1.707, 1.244, 6.839], [3.691, 3.665, 10.013], [8.026, 11.31, 4.011], [6.042, 4.759, 5.54], [4.54, 2.339, 6.166], [4.501, 10.922, 1.229], [0.807, 3.616, 5.427], [9.085, 0.563, 1.593], [8.279, 4.159, 7.525], [8.915, 1.579, 8.76], [2.454, 8.146, 7.123], [3.861, 5.509, 1.068], [1.631, 9.826, 9.662], [8.706, 3.483, 0.9], [1.744, 10.107, 5.21], [4.321, 1.757, 2.974], [4.404, 9.492, 5.413], [10.813, 5.493, 7.089], [6.115, 0.024, 6.45], [6.839, 3.21, 9.883], [7.372, 10.1, 0.011], [11.251, 7.387, 1.854]]}}, "run_times": ["melt and quench on the learned potential PET-MAD-S 1.6 (with VASP's single points, to correct its pressure), 6 runs (99 to 102 atoms): 6,815 to 11,525 s each on 4 vCPUs (AMD EPYC).", "r²SCAN+rVV10 relaxation in VASP, 6 runs (99 to 102 atoms): 469 to 2,104 s each on 16 vCPUs (AMD EPYC, Intel Xeon).", "r²SCAN response to a field in VASP, 4 runs (99 to 102 atoms): 1,469 to 5,940 s each on 16 vCPUs (AMD EPYC).", "r²SCAN response to a field in VASP (again, by damped steps, as the Born charges had missed their sum rule), 3 runs (99 to 102 atoms): 2,011 to 2,404 s each on 16 vCPUs (AMD EPYC).", "r²SCAN+rVV10 force constants in VASP, 4 runs (99 to 102 atoms): 943 to 1,245 s each on 16 vCPUs (AMD EPYC, Intel Xeon).", "r²SCAN+rVV10 elastic constants in VASP, 6 runs (99 to 102 atoms): 1,297 to 2,685 s each on 16 vCPUs (AMD EPYC, Intel Xeon).", "HSE06 levels in VASP, 4 runs (99 to 102 atoms): 192 to 416 s each on 16 vCPUs (AMD EPYC).", "r²SCAN optical spectrum in VASP, 4 runs (99 to 102 atoms): 545 to 794 s each on 16 vCPUs (AMD EPYC)."]}